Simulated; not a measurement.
{"formula": "Na3RhH4", "space_group": "Cmcm", "property": "band gap", "method": {"name": "HSE06, without phonons or spin–orbit coupling, but for the values that name the coupling", "program": "dft", "known_error": "In our tests on 13 compounds of Ru, Rh or Os without moments, to which it gave under 2.3 eV, HSE06's gap was always wider than the measured one, by 0.35 eV on average."}, "notes": ["HSE06's band edges were sought on its k-mesh, at points where the ground state's bands lie at or near their edges, and where its own levels pointed to a narrower gap. So a place that symmetry doesn't fix is usually taken from those bands, and is only rough.", "Coordinates of k are in the reciprocal axes of the conventional cell."], "values": {"band_gap_eV": 1.5, "gap_type": "indirect", "valence_top_at": "near k = (0.5, 0.04, 0.04)", "conduction_bottom_at": "near k = (0.56, 0, 0)", "least_direct_gap_eV": 1.55, "least_direct_gap_at": "near k = (0.56, 0, 0)", "band_gap_with_spin_orbit_eV": 1.47}, "structure": {"cell": {"a": 4.473, "b": 9.761, "c": 9.741}, "sites": [["Na", "4c", 0, 0.0199, 0.25], ["Na", "8f", 0, 0.3338, 0.0765], ["Rh", "4c", 0, 0.7006, 0.25], ["H", "8f", 0, 0.1808, 0.625], ["H", "8f", 0, 0.4258, 0.6346]], "relaxed_in": "r²SCAN", "starting_structure": "a guess, made by putting other elements into another crystal's structure, and relaxing or resizing it with learned potentials"}, "ground_state": {"method": "r²SCAN", "program": "dft", "energy_above_hull_meV_per_atom": 7, "band_gap_eV": 0.97, "magnetic_order": "none"}, "notes_on_the_results": {"notes": ["At their nearest, the two edges' k-points lie 0.09 Å⁻¹ apart.", "The gap with spin–orbit coupling is HSE06's, less the 0.03 eV that the coupling takes from the gap in r²SCAN on this structure."]}, "run_times": {"this_property": ["HSE06 single point with band energies (16 atoms, 108 k-points, bands at 3 k-points): 39 s on 16 vCPUs (Intel Xeon).", "r²SCAN+SOC single point with band energies (16 atoms, 48 k-points, with a search for the band edges over many further k-points): 12 s on 16 vCPUs (Intel Xeon).", "Together these used 14 vCPU-minutes.", "Of these, the runs added for a study of the band edges with spin–orbit coupling (methods run: r²SCAN+SOC) used 3.2 vCPU-minutes.", "A calculation may also rest on runs that weren't added for it."]}}